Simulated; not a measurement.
{"formula": "YPd3Ga2", "space_group": "P6_3/mmc", "property": "Bader charges", "method": {"name": "r²SCAN, with Bader's analysis of the density", "program": "our DFT code", "known_error": "In our tests on over 100 crystals, our DFT code's and VASP's mean charges of an element differed by 0.01 e in the median, and by about 0.3 e at most, in perchlorates, where our DFT code's match a calculation with all the electrons."}, "notes": ["Sites are numbered by element in the order of the structure's list, and are given only where an element's atoms differ by 0.05 e or more.", "A Bader charge is not an oxidation state: in a salt it's usually smaller, and in an alloy it also counts how the atoms share the space.", "Our own script averages the atoms' charges, and gives any maximum of the density on a bond between two like atoms of a non-metal or metalloid to those atoms.", "Electrons between the atoms, as in an electride, count as an atom's unless the density has a maximum there."], "caution": "The crystal's structure or ground state is in some doubt; see the notes after the results.", "structure": {"cell": {"a": 4.367, "c": 12.423}, "sites": [["Y", "2b", 0, 0, 0.25], ["Pd", "2a", 0, 0, 0], ["Pd", "4f", "1/3", "2/3", 0.1234], ["Ga", "4f", "1/3", "2/3", 0.5843]], "relaxed_in": "r²SCAN", "starting_structure": "a calculated one from the Alexandria database"}, "values": {"mean_charges_e": {"Y": 1.82, "Pd": -0.82, "Ga": 0.33}, "charges_of_unlike_sites_e": {"Pd1": -0.53, "Pd2": -0.97}, "mean_basin_volumes_Å3": {"Y": 14.7, "Pd": 19.5, "Ga": 14.7}}, "ground_state": {"method": "r²SCAN", "program": "our DFT code", "energy_above_hull_meV_per_atom": 0, "magnetic_order": "none"}, "notes_on_the_results": {"notes": ["The remaining notes are on the crystal's structure and ground state.", "Learned potentials relaxed some other structures of this formula and put them higher, and DFT didn't calculate them, so one may still be lower."]}, "run_times": {"this_property": ["Our DFT code, r²SCAN single point with Bader charges (12 atoms, 484 k-points): 36 s on 4 vCPUs (AMD EPYC)."]}}